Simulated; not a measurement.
{"fragment": "SiH2I2", "formula": "SiH2I2", "covered_by": "Cl*, 10 in the cell, or 8.7 a nm²", "face": "NiSi₂(111)", "about": "Part of a network of reactions for the thermal atomic layer deposition of NiSi2 on itself. The slab was cut from the crystal at rev-vdW-DF2's lattice (a = 5.437 Å), and is 10.9 Å thick, with its lowest 50% of atoms held and Si outermost. In rev-vdW-DF2 it had the lowest surface energy of 18 endings of 9 low-index faces that aren't polar, each in its smallest cell, at chemical potentials midway between those of the film's equilibria with its two neighbouring solids. In rev-vdW-DF2's tests of this slab with Cl, CO and an adatom, a finer k-mesh than the energies' moved an energy of adsorption by up to 0.02 eV (2.5%), a wider cell (where the site was the same) by 0.009 eV (1.1%), and more held layers by 0.01 eV (1.2%), where the percentages are of those energies' mean size.", "method": "Plane-wave PAW DFT in our DFT code. rev-vdW-DF2 made the structures and vibrations, from starts that learned potentials proposed, and r²SCAN+rVV10, optB88-vdW and RPBE are single points on those structures. optB88-vdW is close kin to rev-vdW-DF2, so their agreement shows little. RPBE has no dispersion, so it binds large fragments too weakly, to the slab and to each other. A star marks what is adsorbed. Energies are electronic, with no zero-point energy unless they say so. PET-MAD ran with D3 dispersion. The slab is Ni36Si72, with its lowest 54 atoms held, in a cell of 1.15 nm² by 30 Å, with a dipole correction. Its k-mesh is 2×2 shifted for structures and 3×3 shifted for energies, which are extrapolated from a Gaussian smearing of 0.2 eV. Each energy had a search for lower electronic states. rev-vdW-DF2's also tested for a magnet, and the other methods have spin only where it found one. In a bond or a structure the slab's atoms are marked (s) and the layer's (l), and z is from the slab's highest atom under the layer alone. Atoms count as bonded within 1.22 times the sum of their covalent radii plus 0.1 Å, and hollows of different stacking aren't told apart. Wavenumbers are with the slab held still, so by the reduced mass the stretch of a bond to one of its atoms is too low, by up to about half where that atom is much the lighter. The layer is held still too, so the stretch of a heavy atom's bond to one of its light atoms can be several times too low. The layer's copies are spectators, and whatever the equation names is added to them. Every structure has that same count, which stay whole on the slab but are arranged anew, and its energy is taken against the layer alone, as its own search arranged it, which needn't be the lowest way. What is added can squeeze the spectators into the rest of a small cell, which can cost more than on a wide face at this coverage. Only a metal atom that is added, bare or in a complex, may bond to spectators, and not if one of its ligands is their like. Any other bond to one counts as another species, and so as another step. Whether such a layer would form, or last at a process's temperature, isn't tested here.", "the_layer_alone_in_rev-vdW-DF2": {"copies_by_their_bonds": {"Cl to 1 Si": 9, "Cl to 1 Ni and 1 Si": 1}, "it_rebuilds_the_face": "It moves atoms of the slab by up to about 1.0 Å."}, "known_errors": ["Against 9 binding energies of H, O and small molecules on Ru, Rh and Ir, derived from measurements, the mean absolute error was 0.33 eV (29% of the mean size) in rev-vdW-DF2, 0.49 (43%) in r²SCAN+rVV10, 0.33 (29%) in optB88-vdW and 0.29 (25%) in RPBE. In rev-vdW-DF2, all of them were too strong. RPBE's error is mostly that of NH₃ and two alkanes, which it binds too weakly or not at all. In rev-vdW-DF2, 7 differences between them of over 0.2 eV (0.61 on average) were 25% off, and 100% had the right sign. So rev-vdW-DF2 missed our pass mark (0.2 eV and 25%, with differences under 50% off and 85% right in sign). Trends between faces are barely tested. No measured case had a halogen, a precursor or a large ligand, or was on Mo or a compound.", "That check is of clean faces. Among spectators only two values were checked, water's binding among O on Ru and CO's barrier to burning among O on Rh (with 0.44 of a layer, against the measured 0.5), and the mean absolute error was 0.18 eV (20% of the mean size) in rev-vdW-DF2, 0.33 (37%) in r²SCAN+rVV10, 0.18 (21%) in optB88-vdW and 0.27 (30%) in RPBE. These are too few for a pass.", "A lower arrangement may exist. A fragment that is no step's reactant has seldom had such a start.", "Of 161 random states and tops on covered faces, a search twice as long from another seed found one lower by over 0.1 eV for 29 (18%), by 1.12 eV at most, and only a higher one for 25. It found one for 1 of the 2 that had none.", "In 14 random cases with no spin in the narrower cells, VASP's r²SCAN+rVV10 gave the saddles' heights over their two ends within 0.008 eV of this program's on average (1.0% of their mean size), and 0.04 eV at worst."], "search": "The learned potential PET-MAD relaxed 112 starts, and then 64 changes to the lowest. The starts brought the free molecule down onto the layer or into a hole in it, or took its poses from the clean face, so a lower form may lie behind a barrier. Some were set aside, as one of the slab's atoms left its site (3 starts). Another learned potential relaxed the lowest again. DFT relaxed 5 of the proposed structures.", "reaction": "SiH2I2(g) → SiH2I2*", "its_energy_eV": {"covered": {"rev-vdW-DF2": -0.36, "r²SCAN+rVV10": -0.38, "optB88-vdW": -0.51, "RPBE": 0.2, "range": "0.71 eV, 196% of their mean size (0.15 eV without RPBE)", "signs": "differ, but only by RPBE's"}, "clean": {"rev-vdW-DF2": -0.54, "r²SCAN+rVV10": -0.54, "optB88-vdW": -0.65, "RPBE": 0.25}}, "rise_from_the_clean_face_eV": {"rev-vdW-DF2": 0.18, "r²SCAN+rVV10": 0.16, "optB88-vdW": 0.14, "RPBE": -0.06, "range": "0.24 eV, 178% of their mean size (0.04 eV without RPBE)", "signs": "differ, but only by RPBE's"}, "in_rev-vdW-DF2": {"bonded": "it lies clear of the slab", "bonded_on_the_clean_face": "no bond to the slab", "bonds_to_the_slab_Å": "none, and the nearest contact is 4.05 Å", "own_bonds_Å": {"I1–Si2": 2.45, "Si2–H3": 1.49, "Si2–H4": 1.48, "Si2–I5": 2.46}, "bader_charge_e": 0.04, "bader_charges_e": {"I1": -0.5, "Si2": 2.28, "H3": -0.62, "H4": -0.62, "I5": -0.5}, "work_function_eV": {"the_layer_alone": 5.73, "with_it": 5.73}, "wavenumbers_cm-1": "7 10 16 24 25 57 82 312 374 477 637 757 894 2176 2204", "to_the_nearest_spectators_Å": ["H4–Cl(l) 3.09", "H4–Cl(l) 3.10", "I5–Cl(l) 3.95"], "structure_Å": "I1 0.00 0.00 4.86; Si2 2.33 0.74 4.69; H3 2.63 1.61 5.86; H4 2.50 1.46 3.40; I5 3.90 -1.15 4.74; Cl(l) 3.92 1.11 0.68; Cl(l) 3.93 3.82 1.98; Cl(l) 6.02 -1.07 1.40"}, "notes_on_the_results": {"doubts": ["SiH2I2*, with the layer, moves an atom of the slab by about 1.03 Å, so it doesn't simply lie on the face as that was cut."]}, "run_times": ["a search for a fragment's layers with the learned potential PET-MAD (126 atoms): 3,204 s on 16 vCPUs (AMD EPYC).", "anneals by molecular dynamics, and relaxations with a learned potential, and not DFT (118 atoms): 46 s on one shared H100.", "relaxations with a learned potential, and not DFT, 2 runs (118 to 123 atoms): 1 to 2 s each on one shared H100.", "rev-vdW-DF2 relaxation of a slab in our DFT code, 7 runs (118 to 123 atoms): 81 to 325 s each on 16 vCPUs (AMD EPYC, Intel Xeon).", "rev-vdW-DF2 single point on a slab in our DFT code, with a search for lower electronic states, 4 runs (118 to 123 atoms): 28 to 426 s each on 16 vCPUs (AMD EPYC).", "a search for a fragment's poses with the learned potential PET-MAD (113 atoms): 579 s on 16 vCPUs (AMD EPYC).", "a search for a fragment's poses among spectators with the learned potential PET-MAD (123 atoms): 709 s on 16 vCPUs (AMD EPYC).", "r²SCAN+rVV10 single point on a slab in our DFT code, with a search for lower electronic states, 2 runs (118 to 123 atoms): 213 s each on 16 vCPUs (AMD EPYC).", "optB88-vdW single point on a slab in our DFT code, with a search for lower electronic states, 2 runs (118 to 123 atoms): 76 to 100 s each on 16 vCPUs (AMD EPYC, Intel Xeon).", "RPBE single point on a slab in our DFT code, with a search for lower electronic states, 2 runs (118 to 123 atoms): 59 to 67 s each on 16 vCPUs (AMD EPYC, Intel Xeon).", "rev-vdW-DF2 force constants of an adsorbate by finite differences in our DFT code (123 atoms): 516 s on 16 vCPUs (AMD EPYC)."]}